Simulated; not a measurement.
{"formula": "Ba3CaPdO6", "space_group": "R-3c", "property": "Seebeck coefficient against doping and temperature", "of": {"carriers": "holes"}, "method": {"name": "Boltzmann equation at a constant relaxation time, on r²SCAN's bands with spin–orbit coupling", "program": "The DFT code and BoltzTraP2 26.3.1", "known_error": "In our only tests with gaps over 1 eV in r²SCAN, on three oxides and TiCoSb, whose gaps reach 2.2 eV, it fell short of all 14 measured coefficients, typically by a third."}, "notes": ["BoltzTraP2 interpolated the bands from 62 k-points that symmetry leaves distinct, and misses further points near the edges by about 1 meV.", "Each mass is that of one parabolic band with as many holes and the same conductivity or Seebeck coefficient.", "The values without an axis are for grains of all orientations side by side.", "While one sign of carrier conducts, the coefficient depends on how the relaxation time changes with energy, and not on its length. The second set of values has scattering in proportion to the density of states, which in doped crystals missed measurements by more, nearly always falling short, and sometimes had the wrong sign.", "Doping only moves the Fermi level in the static crystal's bands, which is crude at 10²¹ per cm³. Phonon drag and polarons are left out, and whether the crystal can be so doped or so heated isn't calculated.", "The remaining notes are on the crystal's structure and ground state.", "In our tests on compounds of Rh, Ir, Pd, Pt or Au with oxygen or a halogen, the gap in r²SCAN was typically 30 to 50% narrower than HSE06's, which may itself be too wide."], "caution": "Some of these results are doubtful; see the notes after them.", "structure": {"cell": {"a": 10.237, "c": 11.727}, "sites": [["Ba", "18e", 0.3635, 0, 0.25], ["Ca", "6a", 0, 0, 0.25], ["Pd", "6b", 0, 0, 0], ["O", "36f", 0.0181, 0.1684, 0.3935]], "relaxed_in": "r²SCAN", "starting_structure": "a guess, made by putting other elements into another crystal's structure, and relaxing or resizing it with learned potentials"}, "values": {"net_doping_per_cm3": [1e+18, 1e+19, 1e+20, 1e+21], "seebeck_coefficient_microvolt_per_K": {"300 K": [606, 409, 218, 69], "600 K": [713, 515, 319, 141], "900 K": [784, 586, 389, 201]}, "seebeck_coefficient_with_scattering_by_density_of_states_microvolt_per_K": {"300 K": [544, 347, 159, -7], "600 K": [644, 446, 249, 62], "900 K": [710, 512, 314, 121]}, "seebeck_coefficient_by_axis_microvolt_per_K": {"a": {"300 K": [598, 401, 210, 67], "600 K": [711, 512, 317, 143], "900 K": [786, 588, 391, 205]}, "c": {"300 K": [616, 418, 228, 71], "600 K": [715, 517, 321, 138], "900 K": [782, 584, 387, 198]}}, "conductivity_over_relaxation_time_1e18_per_ohm_m_s": {"300 K": [0.011, 0.11, 1.1, 7.0], "600 K": [0.0059, 0.059, 0.57, 4.2], "900 K": [0.0034, 0.033, 0.33, 2.8]}, "conductivity_over_relaxation_time_by_axis_1e18_per_ohm_m_s": {"a": {"300 K": [0.0088, 0.087, 0.83, 5.0], "600 K": [0.0045, 0.045, 0.43, 3.1], "900 K": [0.0026, 0.026, 0.25, 2.1]}, "c": {"300 K": [0.015, 0.15, 1.5, 11], "600 K": [0.0086, 0.086, 0.83, 6.2], "900 K": [0.0049, 0.049, 0.48, 4.0]}}, "fermi_level_below_the_valence_band_top_eV": {"300 K": [-0.12, -0.06, 0.01, 0.11], "600 K": [-0.32, -0.2, -0.08, 0.06], "900 K": [-0.55, -0.37, -0.19, -0.01]}, "conductivity_mass_in_electron_masses": {"300 K": [2.6, 2.6, 2.7, 4.0], "600 K": [4.8, 4.8, 5.0, 6.8], "900 K": [8.4, 8.4, 8.6, 10]}, "seebeck_mass_in_electron_masses": {"300 K": [2.4, 2.4, 2.4, 2.4], "600 K": [2.7, 2.7, 2.8, 2.8], "900 K": [3.2, 3.2, 3.2, 3.2]}, "highest_power_factor_over_relaxation_time_1e10_W_per_m_K2_s": {"300 K": 5.6, "600 K": 8.9, "900 K": 11}, "doping_at_that_power_factor_per_cm3": {"300 K": 2e+20, "600 K": 6e+20, "900 K": 1e+21}, "seebeck_coefficient_at_that_power_factor_microvolt_per_K": {"300 K": 153, "600 K": 182, "900 K": 201}, "gap_of_these_bands_eV": 2.18}, "ground_state": {"method": "r²SCAN", "program": "dft", "energy_above_hull_meV_per_atom": 0, "magnetic_order": "none"}, "notes_on_the_results": {"notes": ["The bands have a gap of 2.18 eV, against a gap of 2.18 eV without spin–orbit coupling.", "Within 0.3 eV of their top, the valence bands have maxima at Γ (one valley), at the zone-boundary point k = (0.5, 0.5, 0) (3 valleys, 0.14 eV lower), at the zone-boundary point k = (0, 1, 0.5) (one valley, 0.22 eV lower), at the zone-boundary point k = (0, 1, 0.5) (one valley, 0.25 eV lower) and further off at other points. Here k is in the reciprocal axes of the conventional cell. Valleys with a barrier of under 15 meV between them count as one.", "The highest power factor is sought among the dopings of 10¹⁷ to 10²¹ per cm³ that give the coefficient the carriers' own sign, and leave the Fermi level within 0.5 eV of the gap. At 900 K it is still rising at one of those limits."]}, "run_times": {"this_property": ["r²SCAN+SOC single point with band energies, 2 runs (22 atoms, 32 k-points): 26 s (bands at 19 k-points) and 92 s (bands at 67 k-points) on 16 vCPUs (Intel Xeon).", "BoltzTraP2, band interpolation and Boltzmann transport (22 atoms, 21 bands, 62 irreducible k-points): 5 s on 4 vCPUs (Intel Xeon).", "BoltzTraP2, band interpolation and search for valleys (22 atoms, 21 bands, 62 irreducible k-points): 2 s on 4 vCPUs (Intel Xeon).", "Together these used 32 vCPU-minutes."]}}